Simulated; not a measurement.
{"formula": "Ba2CuUS5", "space_group": "Cmc2_1", "property": "magnetic ordering temperature, exchange couplings and magnons", "method": {"name": "r²SCAN+rVV10 fit to collinear orders' energies, with a classical Monte Carlo", "program": "The DFT code and UppASD 6.0.2", "known_error": "Our tests had too few crystals with such spins to give its error."}, "notes": ["The couplings are from the energies of collinear orders, with the relaxed crystal held. 10 runs were made, in cells of up to 36 atoms. The k-meshes have 24 to 81 points.", "The Curie–Weiss temperature is much rougher than an ordering temperature, and can have the wrong sign where couplings compete.", "With the same couplings, quantum spins S would have mean-field and Curie–Weiss temperatures (S + 1)/S times as large as these classical ones.", "The remaining notes are on the crystal's structure and ground state.", "A partly filled 5f shell has several states in r²SCAN, and a calculation can end in one that is up to 0.1 eV per atom above the lowest, with another gap and another ranking of the magnetic orders.", "The ground state's moments on uranium are the spins alone, without the orbital moments that spin–orbit coupling brings. The real moments on uranium, and their order, may be quite different, or they may vanish.", "r²SCAN puts the filled 5f levels of uranium too high and the empty ones too low, so the real gap may be much wider than r²SCAN's.", "The ground state's band edges weren't searched for again with spin–orbit coupling, so its gap with that may be too wide. The ground state's two gaps alone don't show whether spin–orbit coupling has inverted the bands.", "r²SCAN+rVV10 can choose the wrong magnetic order, or give one to a crystal that really has none."], "caution": "Some of these results are doubtful; see the notes after them.", "structure": {"cell": {"a": 4.103, "b": 17.442, "c": 12.753}, "sites": [["Ba", "4a", 0, 0.1133, 0], ["Ba", "4a", 0, 0.1171, 0.361], ["Cu", "4a", 0, 0.4355, 0.2676], ["U", "4a", 0, 0.1935, 0.6735], ["S", "4a", 0, 0.0481, 0.6772], ["S", "4a", 0, 0.3004, 0.0358], ["S", "4a", 0, 0.3057, 0.3126], ["S", "4a", 0, 0.3409, 0.6794], ["S", "4a", 0, 0.4999, 0.4218]], "relaxed_in": "r²SCAN+rVV10", "starting_structure": "a calculated one from the Alexandria database"}, "values": {"neel_temperature_K": null}, "ground_state": {"method": "r²SCAN+rVV10", "program": "dft", "energy_above_hull_meV_per_atom": 7, "magnetic_order": "antiferromagnetic"}, "notes_on_the_results": {"notes": ["Because of the f moments of U, none of the figures below is given as a value.", "They are fitted to E = −Σ J e·e over pairs of unit vectors, so a positive J favours parallel spins. There are 3 couplings, out to 9.0 Å, which take in those of longer bonds. The fit has no separate term for one bond within that reach, at 8.21 Å, so its coupling is either missing or taken in by others. The model lacks a coupling between spins two steps apart along a row of neighbours, at 8.2 Å, which no order in a merely doubled cell can show. The fit misses the energies by 0.12 meV per spin, where those energies span 4.8 meV per spin. So large a misfit could hide weak couplings that matter, so the results are rough. The spins are U 1.0 μB, by the orders' net moments. Spin–orbit coupling is left out, and the functional describes the f moments of U badly, so what follows may be far from the truth.", "The chief couplings in meV, each with the first atom's number of such neighbours and how their spins lie: U–U −2.17 (2 at 4.10 Å, opposed), −0.13 (4 at 6.98 Å, half opposed), −0.07 (4 at 8.96 Å, half opposed).", "All of one atom's couplings add up to: U +4.34 meV. In such a sum each counts as positive where it favours this order. In the model, parallel spins lie 4.7 meV per spin above this order, with the structure held.", "This order isn't quite stable in the model, but cooling it in UppASD finds nothing that is lower by a thousandth of its energy.", "In a classical Monte Carlo (UppASD) it orders at 1.1 K, against 17 K in mean field. In two directions or three the order has next to no stiffness against a slow twist, since its couplings are weak there, or cancel. The Monte Carlo's figure then rests on what little holds the order together, and on the shape of the sample that was simulated, so it isn't given as a value. Whether and where the real crystal orders would also depend on quantum fluctuations and on the anisotropy, which is left out. The Curie–Weiss temperature is −20 K for these classical spins.", "Since this order isn't stable in the model, it has no magnons."]}, "run_times": {"this_property": ["r²SCAN+rVV10 single point, 10 runs (spin-polarised): from 39 s (36 atoms, 24 k-points) to 2.2 min (36 atoms, 40 k-points) on 16 vCPUs (Intel Xeon), summing to 12 min.", "UppASD, classical Heisenberg Monte Carlo temperature scan with the model's ground state (4 spins and 20 couplings per cell, supercells of some thousands of spins): 27 s on 16 vCPUs (AMD EPYC).", "Together these used 3.4 vCPU-hours."]}}